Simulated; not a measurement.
{"material": "amorphous Lu₀.₇Al₀.₃O₁.₅ on GaN", "family": "amorphous insulators on GaN and silicon carbide", "design": {"channel": "GaN", "host": "Lu", "guest": "Al", "share": 0.3, "nitrogen": 0}, "what": "one cell of amorphous Lu₀.₇Al₀.₃O₁.₅", "formula": "Al12Lu28O60", "method": "Quenched from the melt with the learned potential PET-MAD, which also gave the vibrations, and relaxed with its cell in r²SCAN (our DFT code). The gap with vibrations is from one snapshot, so its difference from the gap at rest is noisy. A gap is at Γ. It passes over one filled level for every 20 anions, and up to as many empty ones that are spread over fewer than ten atoms. The optical permittivity is from r²SCAN in VASP.", "check_against_measurements": {"summary": "Barriers for holes were compared with 18 photoemission values from three groups, mostly of simple oxides on GaN. A change of insulator within one group's values was 0.63 eV off, against 1.03 eV for predicting no change, but among the metal oxides alone it was hardly better than predicting no change. Barriers for electrons failed the same check (1.6 eV off, no better than no change), and oxynitrides, the interface's own dipole and the other properties are unchecked.", "properties": {"barrier for holes": {"bar": "missed, with an error in a change of 0.63 eV, where 0.5 was allowed and predicting no change gives 1.03", "least_change_taken_as_resolved": "0.65 eV"}}, "failed": {"barrier for electrons": "an error in a change of 1.63 eV, against a bar of 0.50 and 1.60 for predicting no change"}}, "known_limit": "Against 12 measured cases on GaN and SiC, ten of this method's conduction edges were within about 0.8 eV, as often high as low. MgO's was about 3 eV too low, and that of an oxide of Al and Ti 1.5 eV too high. So a change in the barrier for electrons between insulators was no better than predicting none.", "caveats": ["By our own rule, a cell is partly crystallised if its cations' strongest Bragg peak is over half a perfect crystal's. Glassy ones have 0.15 to 0.4 of it, and some lie between.", "The hybrid's gaps of these glasses can miss those of real films by about 2 eV either way. Silica's is 9.9 eV against a measured 8.9 (Afanas'ev and Stesmans, 2000), and MgO's barriers on GaN are 2.3 eV for holes and 0.1 for electrons, against a measured 1.2 and 2.8 (Supardan and colleagues, 2019)."], "quench_ps": 14.1, "partly_crystallised": false, "density_g_cm3": 7.593, "optical_permittivity_zz": 3.377, "gap_ev": {"r2scan": 3.823, "hse06": 4.947, "dielectric_dependent_pbe0": 6.116, "dielectric_dependent_pbe0_with_vibrations": 5.877}, "cations": {"Al": {"anions_around": 4.167, "median_bond_angstrom": 1.779}, "Lu": {"anions_around": 6.179, "median_bond_angstrom": 2.243}}, "largest_force_left_ev_angstrom": 0.017, "structure_from_learned_potential": {"lattice_angstrom": [[11.074, 0.0, 0.0], [0.0, 11.074, 0.0], [0.0, 0.0, 11.074]], "sites_fractional": [["Al", 0.5948, 0.6692, 0.5447], ["O", 0.892, 0.4761, 0.9463], ["O", 0.3919, 0.0671, 0.0527], ["Lu", 0.0031, 0.3193, 0.5378], ["Al", 0.0435, 0.9221, 0.0973], ["Lu", 0.3049, 0.5522, 0.3969], ["Lu", 0.767, 0.3386, 0.2031], ["Lu", 0.4795, 0.9482, 0.4172], ["O", 0.8603, 0.2009, 0.8816], ["O", 0.1626, 0.6667, 0.3266], ["O", 0.9554, 0.3476, 0.1838], ["Lu", 0.2878, 0.3979, 0.0831], ["O", 0.8764, 0.9464, 0.8538], ["Lu", 0.3206, 0.8992, 0.1503], ["O", 0.1256, 0.8864, 0.227], ["Lu", 0.3174, 0.3911, 0.7679], ["Lu", 0.1204, 0.6768, 0.1407], ["O", 0.2604, 0.0472, 0.5918], ["Al", 0.2046, 0.1491, 0.6993], ["Lu", 0.0626, 0.4917, 0.86], ["O", 0.8681, 0.1797, 0.5615], ["O", 0.2007, 0.2018, 0.1349], ["Lu", 0.563, 0.5793, 0.869], ["O", 0.4233, 0.715, 0.8614], ["Lu", 0.8203, 0.5706, 0.7199], ["Al", 0.1879, 0.9058, 0.6218], ["O", 0.3265, 0.1634, 0.8023], ["O", 0.1858, 0.3435, 0.9163], ["Lu", 0.8078, 0.6852, 0.3477], ["Al", 0.4781, 0.3755, 0.2947], ["Al", 0.3128, 0.6508, 0.9499], ["O", 0.7624, 0.9397, 0.624], ["Lu", 0.0892, 0.6057, 0.5977], ["O", 0.9759, 0.7918, 0.0406], ["Al", 0.348, 0.1539, 0.1785], ["Al", 0.6073, 0.3484, 0.7087], ["O", 0.4616, 0.8368, 0.2588], ["Lu", 0.8106, 0.659, 0.046], ["O", 0.0369, 0.9323, 0.5834], ["O", 0.3747, 0.5008, 0.9476], ["Lu", 0.9198, 0.0485, 0.6863], ["O", 0.1597, 0.4916, 0.1698], ["O", 0.1514, 0.647, 0.9415], ["O", 0.9858, 0.6709, 0.7562], ["O", 0.6267, 0.5909, 0.0506], ["Lu", 0.2011, 0.1318, 0.9481], ["Lu", 0.6972, 0.1849, 0.4596], ["O", 0.5598, 0.9804, 0.8395], ["O", 0.2029, 0.2851, 0.6248], ["O", 0.4476, 0.8888, 0.596], ["O", 0.6655, 0.3472, 0.564], ["O", 0.3687, 0.3616, 0.4076], ["Lu", 0.5514, 0.6659, 0.2071], ["O", 0.726, 0.5761, 0.5436], ["O", 0.7278, 0.7792, 0.1853], ["Lu", 0.5678, 0.1342, 0.9577], ["Al", 0.797, 0.3451, 0.9176], ["O", 0.4258, 0.5179, 0.2425], ["O", 0.872, 0.884, 0.3691], ["O", 0.131, 0.4678, 0.4681], ["O", 0.7503, 0.6898, 0.8634], ["O", 0.9432, 0.0431, 0.0977], ["O", 0.1011, 0.2143, 0.3981], ["O", 0.6241, 0.3293, 0.3396], ["O", 0.2091, 0.769, 0.5394], ["O", 0.9766, 0.4509, 0.6826], ["Lu", 0.0633, 0.8202, 0.4082], ["O", 0.5904, 0.7054, 0.6979], ["Al", 0.7103, 0.4482, 0.4449], ["Al", 0.751, 0.9042, 0.4732], ["O", 0.0864, 0.1005, 0.7862], ["Lu", 0.0219, 0.487, 0.3081], ["O", 0.2236, 0.8478, 0.7622], ["Lu", 0.6903, 0.8574, 0.7854], ["O", 0.712, 0.0359, 0.0369], ["O", 0.3441, 0.0636, 0.3074], ["O", 0.49, 0.452, 0.7288], ["Lu", 0.2862, 0.1995, 0.454], ["O", 0.4989, 0.1288, 0.5136], ["O", 0.9596, 0.6691, 0.4668], ["Lu", 0.013, 0.1842, 0.235], ["O", 0.1621, 0.9487, 0.9982], ["O", 0.6641, 0.0047, 0.3825], ["O", 0.653, 0.7819, 0.4483], ["O", 0.8629, 0.404, 0.4076], ["Lu", 0.7652, 0.9753, 0.2139], ["O", 0.7136, 0.4254, 0.8025], ["O", 0.9284, 0.6195, 0.2063], ["Al", 0.8494, 0.0645, 0.9606], ["O", 0.6933, 0.3007, 0.0314], ["O", 0.5725, 0.2115, 0.7775], ["Lu", 0.0597, 0.8136, 0.8582], ["O", 0.6768, 0.5474, 0.3133], ["O", 0.3135, 0.7206, 0.0928], ["O", 0.4331, 0.2843, 0.1707], ["Lu", 0.463, 0.0601, 0.6918], ["O", 0.8128, 0.1646, 0.2772], ["O", 0.232, 0.5525, 0.7213], ["Lu", 0.3735, 0.7275, 0.6749], ["O", 0.4454, 0.6311, 0.506]]}, "structure_after_r2scan": {"lattice_angstrom": [[10.728, -0.235, -0.15], [-0.235, 11.17, -0.06], [-0.15, -0.06, 11.291]], "sites_fractional": [["Al", 0.5927, 0.6602, 0.5406], ["O", 0.8955, 0.4786, 0.9603], ["O", 0.3959, 0.0826, 0.0561], ["Lu", 0.0094, 0.3205, 0.5372], ["Al", 0.0438, 0.9204, 0.0966], ["Lu", 0.3021, 0.5498, 0.3962], ["Lu", 0.7644, 0.3108, 0.2055], ["Lu", 0.473, 0.9504, 0.4227], ["O", 0.868, 0.2026, 0.9016], ["O", 0.1655, 0.6667, 0.3197], ["O", 0.9555, 0.3387, 0.1905], ["Lu", 0.2905, 0.4096, 0.0866], ["O", 0.8712, 0.9491, 0.8577], ["Lu", 0.3239, 0.9164, 0.1463], ["O", 0.1315, 0.8863, 0.2237], ["Lu", 0.3082, 0.3992, 0.7671], ["Lu", 0.1219, 0.6779, 0.1367], ["O", 0.2655, 0.0474, 0.5951], ["Al", 0.2109, 0.1493, 0.699], ["Lu", 0.059, 0.4933, 0.8636], ["O", 0.8734, 0.1772, 0.5674], ["O", 0.2059, 0.213, 0.1326], ["Lu", 0.5618, 0.5724, 0.8686], ["O", 0.4356, 0.7187, 0.8552], ["Lu", 0.8083, 0.5751, 0.7156], ["Al", 0.1827, 0.9078, 0.6227], ["O", 0.335, 0.1677, 0.8056], ["O", 0.1813, 0.3451, 0.9119], ["Lu", 0.7917, 0.6735, 0.3458], ["Al", 0.4987, 0.4058, 0.2912], ["Al", 0.3186, 0.6621, 0.9441], ["O", 0.759, 0.9284, 0.6255], ["Lu", 0.0828, 0.6084, 0.5985], ["O", 0.9745, 0.7875, 0.0393], ["Al", 0.3591, 0.1726, 0.1804], ["Al", 0.6149, 0.3391, 0.7112], ["O", 0.466, 0.8551, 0.2564], ["Lu", 0.8054, 0.6523, 0.0488], ["O", 0.0295, 0.9315, 0.5792], ["O", 0.3691, 0.5114, 0.9438], ["Lu", 0.9181, 0.0435, 0.6861], ["O", 0.1461, 0.4955, 0.1539], ["O", 0.1527, 0.6575, 0.9371], ["O", 0.9789, 0.6778, 0.7477], ["O", 0.6145, 0.586, 0.0502], ["Lu", 0.2028, 0.141, 0.9467], ["Lu", 0.6993, 0.1794, 0.4636], ["O", 0.5593, 0.9763, 0.8418], ["O", 0.2078, 0.2841, 0.6253], ["O", 0.461, 0.8873, 0.6007], ["O", 0.6686, 0.3423, 0.5683], ["O", 0.3845, 0.3717, 0.4015], ["Lu", 0.523, 0.6792, 0.1852], ["O", 0.7257, 0.5707, 0.532], ["O", 0.7163, 0.7704, 0.1853], ["Lu", 0.5694, 0.1339, 0.9549], ["Al", 0.8002, 0.3442, 0.9258], ["O", 0.4031, 0.5268, 0.2318], ["O", 0.8676, 0.8733, 0.3673], ["O", 0.1302, 0.4718, 0.4685], ["O", 0.7492, 0.6874, 0.8692], ["O", 0.9442, 0.0374, 0.1035], ["O", 0.1109, 0.2176, 0.4003], ["O", 0.6276, 0.3132, 0.3433], ["O", 0.2064, 0.7748, 0.5392], ["O", 0.9758, 0.4533, 0.6833], ["Lu", 0.0636, 0.8142, 0.4015], ["O", 0.6053, 0.6861, 0.693], ["Al", 0.7058, 0.4356, 0.4458], ["Al", 0.7515, 0.8954, 0.4753], ["O", 0.09, 0.0974, 0.7832], ["Lu", 0.018, 0.49, 0.3048], ["O", 0.2223, 0.8515, 0.7602], ["Lu", 0.6841, 0.8511, 0.7866], ["O", 0.7079, 0.0363, 0.0457], ["O", 0.3499, 0.0787, 0.3041], ["O", 0.4926, 0.4338, 0.7358], ["Lu", 0.3055, 0.2083, 0.4566], ["O", 0.4992, 0.1279, 0.5168], ["O", 0.9579, 0.6625, 0.4557], ["Lu", 0.0244, 0.181, 0.2372], ["O", 0.1621, 0.9548, 0.998], ["O", 0.6636, 0.9981, 0.3917], ["O", 0.6479, 0.7726, 0.4465], ["O", 0.861, 0.4012, 0.4049], ["Lu", 0.755, 0.965, 0.2192], ["O", 0.7226, 0.422, 0.8063], ["O", 0.9195, 0.6184, 0.2087], ["Al", 0.8485, 0.0627, 0.9684], ["O", 0.6875, 0.297, 0.029], ["O", 0.5924, 0.2, 0.7737], ["Lu", 0.0568, 0.8165, 0.8586], ["O", 0.6326, 0.5291, 0.3205], ["O", 0.3323, 0.7323, 0.0862], ["O", 0.4453, 0.306, 0.17], ["Lu", 0.4678, 0.058, 0.6947], ["O", 0.8175, 0.1494, 0.2824], ["O", 0.2363, 0.5642, 0.7181], ["Lu", 0.3709, 0.7304, 0.6743], ["O", 0.4341, 0.631, 0.514]]}, "run_times": ["r²SCAN and HSE06 on the channel's crystal in our DFT code (4 atoms): 11 s on 16 vCPUs (Intel Xeon).", "melt, quench and vibrations of the glass with PET-MAD, 6 runs (100 atoms): 756 to 827 s each on 4 vCPUs (Intel Xeon).", "r²SCAN relaxation of the glass in our DFT code, 6 runs (100 atoms): 204 to 992 s each on 16 vCPUs (AMD EPYC, Intel Xeon).", "levels of the glass in our DFT code, once with HSE06 and twice with dielectric-dependent PBE0, 6 runs (100 atoms): 397 to 577 s each on 16 vCPUs (AMD EPYC).", "melt and quench of the insulator on the channel with PET-MAD, 10 runs (287 atoms): 1,180 to 1,779 s each on 16 vCPUs (AMD EPYC).", "r²SCAN relaxation of the stack in our DFT code, 10 runs (377 atoms): 473 to 991 s each on 16 vCPUs (Intel Xeon)."]}